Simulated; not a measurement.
{"formula": "LaCuO2", "space_group": "R-3m", "property": "the optical frequencies, with the atoms that move in each", "method": {"name": "lattice dynamics at Γ, starting from the crystal as relaxed in r²SCAN", "program": "our DFT code", "run_in": "r²SCAN", "as_run": ["Our DFT code calculated the vibrations at Γ by perturbation theory in r²SCAN, for the relaxed crystal."], "in_general": "The harmonic frequencies at the zone centre of the primitive cell are calculated in the ground state's own method and magnetic order, for a metal or an insulator. They leave out the longitudinal shift, anharmonicity and the rest of the zone, so they can't show that a crystal is stable. Against 15 or more crystals' measurements, r²SCAN's and HSE06's highest frequency was typically 2 or 3% off, more if soft. Our DFT code gives the force constants, or VASP the forces on displaced atoms, from which our own scripts take them. The scripts impose the crystal's symmetry and the acoustic sum rule, and find the modes."}, "notes": ["Our DFT code calculated the vibrations at Γ by perturbation theory in r²SCAN, for the relaxed crystal."], "values": {"lowest_optical_vibration_at_Γ_in_cm⁻¹": 115, "highest_vibration_at_Γ_without_the_longitudinal_shift_in_cm⁻¹": 651}, "structure": {"cell": {"a": 3.852, "c": 16.89}, "sites": [["La", "3a", 0, 0, 0], ["Cu", "3b", 0, 0, 0.5], ["O", "6c", 0, 0, 0.3937]], "relaxed_in": "r²SCAN", "starting_structure": "a measured one from the Crystallography Open Database"}, "notes_on_the_results": {"notes": ["Optical vibrations at Γ in cm⁻¹, each with the element that has the largest share of its kinetic energy: 115 (×2, 68% Cu), 194 (42% Cu), 282 (×2, 86% O), 302 (×2, 100% O), 617 (70% O), 651 (100% O). In a polar crystal these are the transverse frequencies.", "Each element's frequency in cm⁻¹, if one of its atoms moved in every primitive cell, all in step, with the other atoms held, as a root mean square over sites and directions: La 112, Cu 230 and O 411. That leaves out the forces between an atom and its own copies, the nearest 3.9 Å away, so an atom that moved alone could be far faster. The root mean square of all the frequencies at Γ, with the three acoustic ones as zero, is 318 cm⁻¹."]}, "run_times": {"this_calculation": ["Our DFT code, r²SCAN DFPT Γ-point phonons with their ground state (4 atoms, 196 k-points): 2.3 min on 4 vCPUs (AMD EPYC)."]}}